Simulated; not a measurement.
{"formula": "BaZrSi2O7", "space_group": "P2_1/c", "property": "surface energy and band edges", "of": {"face": "(0 1 0)", "termination": "Zr, with Ba at 0.10 Å beneath it as cut"}, "method": {"name": "r²SCAN on a slab, with HSE06 for the band edges that are marked so", "program": "dft", "known_error": "In our tests on ten faces, ionisation energies were on average 0.4 eV off in HSE06 and 0.8 in r²SCAN, and up to 1.1 and 1.7 too low (MgO), and seven faces' affinities 0.3 and 0.4 eV off on average, and up to 0.9 and 1.2; the surface energy is untested."}, "notes": ["The band edges are the crystal's own, and leave out the face's states in the gap.", "The cut breaks 10.7 Ba–O (2.74 to 2.97 Å) and 8.0 Zr–O (2.07 to 2.20 Å) bonds per nm², for the two new faces together.", "The slab is bare and stoichiometric. A learned potential (PET-OMat) chose its cut and starting positions, from which r²SCAN relaxed it, with its middle held. A reconstruction may have been missed.", "The remaining notes are on the crystal's structure and ground state.", "The gap in r²SCAN is typically 20 to 30% too narrow, by our tests."], "caution": "Some of these results are doubtful; see the notes after them.", "values": {"surface_energy_J_per_m2": 1.34, "ionisation_energy_eV": 5.28, "electron_affinity_eV": -0.19, "ionisation_energy_hse06_eV": 6.04, "electron_affinity_hse06_eV": -0.62, "gap_at_face_eV": 3.1, "filled_surface_states_above_valence_top_eV": 0.54, "empty_surface_states_below_conduction_bottom_eV": 1.83, "tensile_surface_stress_averaged_over_directions_N_per_m": 0.5, "outer_atoms_move_out_from_slab_middle_A": {"Zr": -0.56}}, "structure": {"cell": {"a": 7.942, "b": 8.282, "c": 10.142, "beta": 111.84}, "sites": [["Ba", "4e", 0.2199, 0.0251, 0.1995], ["Zr", "4e", 0.2432, 0.0131, 0.7539], ["Si", "4e", 0.1752, 0.7114, 0.9589], ["Si", "4e", 0.4452, 0.2448, 0.5454], ["O", "4e", 0.0191, 0.6014, 0.8463], ["O", "4e", 0.1443, 0.5996, 0.4082], ["O", "4e", 0.1879, 0.6946, 0.1209], ["O", "4e", 0.3134, 0.2216, 0.8833], ["O", "4e", 0.3441, 0.1358, 0.6258], ["O", "4e", 0.3673, 0.6504, 0.9451], ["O", "4e", 0.4934, 0.5877, 0.3671]], "relaxed_in": "r²SCAN", "starting_structure": "a guess, made by putting other elements into another crystal's structure, and relaxing or resizing it with learned potentials", "slab": {"atoms": 132, "thickness_A": 24.8, "surface_cell": {"a": 7.94, "b": 10.14, "gamma": 68.2}}}, "ground_state": {"method": "r²SCAN", "program": "dft", "energy_above_hull_meV_per_atom": 0, "magnetic_order": "none"}, "notes_on_the_results": {"notes": ["Relaxing moves O atoms by up to 1.4 Å, so the values are of a face that has rearranged, and may no longer end as it was cut."]}, "run_times": {"this_property": ["The learned potential PET-OMat, first guess at the structure, which DFT may not use (44 atoms): 13 s on 4 vCPUs (AMD EPYC).", "The learned potential PET-OMat, screening and relaxations of candidate slabs, 4 runs: from 3.1 min (at most 128 atoms, 1 face) to 18 min (at most 200 atoms, 8 faces) on 16 vCPUs, summing to 32 min.", "r²SCAN relaxation in a fixed cell, 7 runs (cell with vacuum): from 34 s (88 atoms, 4 k-points, 7 steps) to 2.8 min (132 atoms, 6 k-points, 8 steps) on 16 vCPUs, summing to 8.4 min.", "r²SCAN single point, 12 runs: from 6 s (44 atoms, 3×3×3 k-mesh) to 51 s (88 atoms, 4 k-points, cell with vacuum) on 16 vCPUs, summing to 5.9 min.", "r²SCAN single point with band energies, 4 runs: from 9 s (44 atoms, 18 k-points, bands at 1 k-point) to 2.5 min (132 atoms, 9 k-points, bands at 20 k-points, cell with vacuum) on 16 vCPUs (AMD EPYC), summing to 5.8 min.", "r²SCAN single point with band energies (44 atoms, 12 k-points, bands at 1 k-point): 18 s on 4 vCPUs (AMD EPYC).", "HSE06 single point with band energies (44 atoms, 12 k-points, bands at 2 k-points): 28 s on 16 vCPUs (AMD EPYC).", "HSE06 single point, 2 runs (88 atoms, 4 k-points, cell with vacuum): 98 s to 2.8 min each on 16 vCPUs.", "Together these used 15 vCPU-hours.", "These runs were for 4 cuts of its faces together."]}}